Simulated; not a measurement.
{"film": "amorphous In–Ga–Zn oxide (In:Ga:Zn = 3:1:1)", "defect": "an oxygen vacancy", "method": "Plane-wave PAW DFT in VASP 6.6.1, with the potentials In_d, Ga_d_GW, Zn, O and H, at 450 eV, in a periodic amorphous cell of about 72 metal atoms, made self-consistent at the one k-point (¼, ¼, ¼). Each run begins with a rough one in PBEsol, which in a charged cell gives a BRMIX warning, as it starts from neutral atoms. Every run is a single point at a structure that r²SCAN relaxed in our DFT code, in a cell that a learned potential had quenched. A defect's structure is a minimum from a search about one site. It needn't be the lowest there, nor its charge the stable one. The cell has one defect for about 100 O, and a uniform background cancels any charge. Its O are matched to the perfect film's by the least movement, which also names any vacant site, and a distance from the defect is from the nearest of that site and its H. r²SCAN and LAK are meta-GGAs, and HSE06 is a screened hybrid. A shift is a core electron's binding energy, as XPS sees it, less its element's mean in the perfect cell. An initial-state shift has no hole, and is that of the depth of r²SCAN's 1s level, for the metals too. A shift with the hole comes from the cost in total energy of taking an electron from one atom's O 1s, In 3d, Ga 2p or Zn 2p shell and out of the cell, while the valence electrons relax, without spin, and the atoms and the other core electrons are held. That cost less the 1s level's depth is set against its mean over eight O, or two atoms of that metal, drawn at random from the perfect cell, and the difference is added to the initial-state shift. A defect's cell is aligned with the perfect one on the levels of the half of the atoms that lie furthest from the defect. The atoms described are any hydroxyl's O, the nearest metal to any H on metal and, where electrons are trapped, the nearby metal or pair of metals whose spheres gain most s electrons in r²SCAN. Beside an H, those must also match the metals that hold the electrons in our DFT code. If that leaves no O or no metal, the most changed one is added, which is that within 4 Å whose 1s level the defect moves most, up or down. In, Ga and Zn count as bonded to O within 2.65, 2.35 and 2.5 Å, and to H within 2.45, 2.2 and 2.25, and H to O within 1.3.", "film's_making": "The film is modelled by 8 cubic, periodic and stoichiometric cells of 168 atoms, with no surface and no hydrogen of their own. A learned potential cooled each from a melt, at 10 K/ps from 1,900 to 700 K, at no pressure. r²SCAN relaxed the cells to zero pressure, though a cube keeps a shear stress of about 1 GPa, and aged them: it put a vacancy (neutral, and +2) or a proton at each O, or a hydride beside each metal atom, relaxed, undid that and relaxed again, and kept any form that was over 0.04 eV lower with no O–O or metal–metal bond. A wider search can still find lower ones. A sputtered or ALD film isn't made so, and its structure may differ.", "known_errors": "An initial-state shift can have the wrong sign beside a defect: in our first 450 or so defects, r²SCAN's hole added 0.4 to 1.0 eV at a hydroxyl, and took 0.3 to 1.0 eV from a metal with trapped electrons, 0.2 ± 0.1 from a hydride's metal and 0.1 ± 0.2 from an O beside a vacancy. Beside a charged defect that was alone, with no free carriers, the shifts would be roughly 0.2 eV higher for each positive charge and lower for each negative one, which can be 100% of them, and that isn't added. The few drawn atoms leave the zero of the shifts with a hole unsure by about 0.04 eV, or 8% of a shift of 0.5 eV. In five defects' cells, a cutoff of 600 eV or four k-points moved r²SCAN's shifts by at most 0.01 eV, or 2% of their mean size. Between gases, such shifts were within about 5% of those of PySCF with all electrons, though each metal had only two or three gases. No larger cell was tried, and no second code has repeated a film.", "lab_check": "Against hydroxyls' measured O 1s shifts in eight crystalline hydroxides and oxyhydroxides, r²SCAN's were 14% (0.16 eV) off on average, mostly too small, which passes our bar of 25%. LAK's and HSE06's were 12% off. In amorphous InGaZnO₄, ZnGa₂O₄ and ZnAl₂O₄, seven separations of O 1s from a metal's line, less the same in that metal's own oxide, were 92% (0.23 eV) off in r²SCAN, which misses that bar, though the sources themselves scatter by 0.1 to 0.3 eV. The shifts of metal–metal bonds in GaSe and InSe had the right sign and were 33% too small, but are too few for a test. No shift at a vacancy or a hydride was checked.", "series": "XPS shifts: oxygen vacancies in amorphous In–Ga–Zn oxide (In:Ga:Zn = 3:1:1)", "cell": {"name": "cell 7, site 151", "atoms_with_no_defect": "In42 Ga14 Zn14 O98", "side_Å": 12.91, "film's_density_g/cm³": 6.27}, "charge": "0", "metals_about_the_vacant_site_in_the_perfect_film": "In4", "atoms_within_4_Å_of_the_defect_or_described_below,_by_their_numbers_in_this_cell,_xyz_in_Å": "the vacant site: 0.00 0.00 0.00; In 5: 1.02 0.00 -1.55; In 11: -0.05 -2.24 0.66; In 26: -0.91 2.03 1.31; In 7: -2.43 -0.14 -0.94; O 150: -1.93 -1.84 0.04; O 80: -0.99 0.72 -2.42; O 106: 1.07 1.63 1.93; In 20: 2.45 0.07 1.43; O 156: 1.46 -1.61 1.83; O 153: -2.60 1.10 0.69; O 139: 0.22 3.01 -0.28; O 144: 3.06 -0.77 -0.56; Zn 69: -0.33 2.75 -2.16; O 145: 1.36 -1.71 -2.83; O 142: 1.91 1.66 -2.53; O 143: 1.17 -3.68 -0.31; In 31: 2.15 3.26 0.70; O 85: 3.59 1.66 0.54", "about_this_form": ["In r²SCAN this form's highest filled level lies over the conduction edge or within 0.3 eV of it, so in a larger cell the band may take its electrons."], "atoms": [{"line": "O 1s of atom 150", "is": "the most changed O within 4 Å", "neighbours_(and_how_many_O_each_metal_has)": "Ga at 1.90 Å (5 O), In at 2.01 Å (4 O), In at 2.03 Å (5 O)", "from_the_defect_Å": 2.67, "in_the_perfect_film": "Ga at 1.87 Å (5 O), In at 2.03 Å (5 O), In at 2.03 Å (6 O)", "moved_from_there_Å": 0.15, "initial-state_shift_in_r²SCAN_eV": 0.0, "of_which_the_change_from_the_perfect_film_eV": 0.27, "shift_with_the_hole_eV": {"r²SCAN": -0.09, "LAK": -0.16, "HSE06": -0.13}}, {"line": "In 3d of atom 5", "is": "a metal with a share of the trapped electrons", "neighbours": "O at 2.12, 2.16, 2.31 and 2.39 Å; nearest metal Zn at 3.13 Å", "from_the_defect_Å": 1.86, "in_the_perfect_film": "O at 2.06, 2.09, 2.12, 2.23 and 2.26 Å; nearest metal Zn at 3.12 Å", "moved_from_there_Å": 0.28, "s_electrons_gained_in_r²SCAN": 0.15, "initial-state_shift_in_r²SCAN_eV": 0.23, "of_which_the_change_from_the_perfect_film_eV": 0.16, "shift_with_the_hole_eV": {"r²SCAN": -0.58, "LAK": -0.6, "HSE06": -0.69}}], "other_atoms_within_4_Å": {"columns": "the atom (and its neighbours), its distance from the defect in Å, its initial-state shift in r²SCAN, and the change in that from the perfect film, in eV", "rows": ["In 11 (4 O, was 5 O) 2.33 -0.04 0.40", "In 26 (5 O, was 6 O) 2.58 0.16 0.04", "In 7 (5 O, was 6 O) 2.61 0.21 0.06", "O 80 (In3Zn) 2.71 0.38 0.10", "O 106 (In4) 2.74 0.07 0.09", "In 20 (5 O) 2.83 -0.42 0.01", "O 156 (In3) 2.84 -0.66 0.26", "O 153 (In3) 2.91 0.04 0.23", "O 139 (In3Zn) 3.03 -0.08 0.07", "O 144 (In4) 3.21 -0.13 -0.09", "Zn 69 (4 O) 3.52 -0.14 -0.04", "O 145 (In4) 3.57 0.16 -0.12", "O 142 (InGaZn) 3.58 0.02 -0.15", "O 143 (In3Zn) 3.87 0.22 0.13", "In 31 (6 O) 3.97 -0.13 0.23", "O 85 (In3Ga, was In3GaZn) 4.00 0.08 -0.01"]}, "initial-state_shifts_in_r²SCAN_of_the_cell's_97_O": {"mean_change_from_the_perfect_film_of_the_11_within_4_Å_eV": 0.07, "greatest_eV": {"here": 0.77, "at_the_same_sites_in_the_perfect_film": 0.7}, "number_over_+0.8_eV": {"here": 0, "at_the_same_sites_in_the_perfect_film": 0}}, "mean_seconds_for_one_hole_on_16_vCPUs,_with_the_last_two_starting_from_r²SCAN's_orbitals": {"the start in PBEsol": 260, "r²SCAN": 424, "LAK": 648, "HSE06": 2725}, "run_times": ["r²SCAN ground state, with core levels and field gradients, in VASP, 2 runs (167 to 168 atoms): 556 to 625 s each on 16 vCPUs (Intel Xeon).", "single points with a core hole in r²SCAN, then LAK, then HSE06, in VASP, 2 runs (167 atoms): 4,002 to 4,113 s each on 16 vCPUs (AMD EPYC, Intel Xeon).", "LAK ground state, with core levels and field gradients, in VASP (167 atoms): 686 s on 16 vCPUs (AMD EPYC).", "HSE06 ground state, with core levels and field gradients, in VASP (167 atoms): 4,389 s on 16 vCPUs (AMD EPYC)."]}